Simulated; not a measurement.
{"material": "amorphous Hf₉₁Zr₉ oxynitride with 46% N", "nominal_atomic_percent": {"Hf": 34.65, "N": 28.48, "O": 33.44, "Zr": 3.43}, "how_its_cells_were_made": "The learned potential PET-MAD-S 1.6 cooled 6 melts of about 98 atoms (starting temperature 4400 to 4500 K) at 96 to 300 K/ps, with its pressure corrected to DFT's, to 45% of their starting temperature, and then to 300 K in a few ps. VASP, in r²SCAN+rVV10 without spin, then relaxed each glass's atoms and volume at 0 K. Springs kept the hot anions from pairing. So fast a quench leaves more disorder than a real glass has, and the composition may really crystallise or unmix.", "cell": "Number 3 of 6. One cell's values scatter about the glass's.", "atoms_in_the_cell": {"Hf": 34, "N": 28, "O": 32, "Zr": 3}, "structure": {"method": "A learned potential's quench, last relaxed in r²SCAN+rVV10 by our DFT code.", "cubic_cell_side_angstrom": 10.746, "positions_angstrom": {"Hf": [[9.84, 3.16, 4.03], [0.06, 0.65, 2.52], [7.52, 4.2, 8.86], [9.04, 6.81, 6.08], [3.77, 5.36, 4.3], [10.49, 5.15, 10.62], [0.05, 10.18, 5.54], [10.56, 0.65, 9.89], [2.44, 0.41, 7.65], [5.35, 9.18, 8.81], [9.94, 2.07, 6.96], [4.85, 10.7, 2.1], [3.29, 6.35, 9.73], [3.25, 8.07, 6.73], [6.57, 6.68, 0.97], [2.3, 8.55, 3.4], [0.76, 8.31, 8.79], [7.6, 8.43, 3.85], [4.92, 10.6, 5.28], [4.88, 4.34, 1.49], [7.87, 2.76, 1.0], [6.73, 2.55, 5.99], [4.1, 3.54, 7.22], [4.6, 1.7, 10.28], [6.04, 6.39, 6.93], [2.68, 2.31, 4.5], [7.79, 0.78, 3.52], [8.33, 7.45, 9.16], [9.77, 8.52, 1.2], [7.12, 5.08, 3.88], [1.8, 3.42, 1.68], [1.85, 3.19, 9.49], [2.41, 9.84, 0.27], [1.21, 5.04, 6.87]], "N": [[7.09, 6.89, 5.12], [8.04, 5.86, 7.66], [3.49, 3.71, 2.99], [8.1, 2.8, 7.44], [4.17, 9.96, 7.26], [9.81, 0.1, 7.62], [1.5, 10.27, 9.2], [6.95, 4.48, 1.81], [9.05, 8.91, 5.31], [3.49, 2.01, 8.6], [4.68, 6.0, 0.42], [6.12, 9.85, 3.58], [6.57, 1.11, 1.63], [0.81, 2.24, 0.28], [9.16, 5.22, 4.29], [6.92, 0.52, 5.62], [9.68, 1.21, 4.99], [10.12, 7.1, 10.32], [2.2, 6.52, 3.89], [8.14, 7.45, 2.15], [0.45, 10.2, 0.89], [1.03, 2.41, 3.32], [4.99, 10.35, 10.53], [9.16, 2.05, 2.4], [2.75, 4.04, 5.76], [2.21, 7.94, 10.3], [1.0, 10.07, 3.8], [4.57, 7.33, 8.33]], "O": [[6.23, 2.93, 10.2], [7.46, 5.91, 10.16], [3.5, 9.09, 1.95], [5.77, 4.4, 5.42], [0.41, 7.8, 2.45], [0.14, 4.73, 2.0], [2.89, 4.67, 8.37], [9.74, 7.93, 7.75], [9.07, 9.47, 10.17], [4.25, 6.51, 5.92], [1.84, 6.9, 7.8], [5.29, 5.93, 3.05], [6.78, 8.36, 10.4], [5.69, 4.52, 7.96], [3.3, 0.95, 1.09], [8.93, 10.08, 2.57], [1.46, 9.24, 6.81], [8.94, 3.88, 10.36], [4.68, 1.92, 6.06], [6.96, 8.33, 7.62], [0.31, 4.55, 8.67], [0.25, 6.37, 5.71], [3.62, 8.94, 4.88], [1.76, 4.97, 0.03], [1.74, 1.08, 5.92], [0.03, 3.63, 5.93], [8.66, 1.26, 10.41], [3.98, 0.83, 3.78], [0.75, 1.95, 8.34], [3.53, 3.29, 0.27], [7.59, 2.93, 4.25], [6.89, 10.66, 8.67]], "Zr": [[7.31, 10.53, 10.65], [8.05, 10.11, 6.98], [0.21, 6.14, 3.5]]}}, "density": {"method": "The volume that VASP's r²SCAN+rVV10 gave after the learned potential's quench.", "known_error": "It was 4% from the measured density (root mean square) in 45 oxide glasses and dense films.", "g_per_cm3": 9.7}, "thermal_conductivity": {"method": "Calculated by the harmonic theory of Allen and Feldman, in r²SCAN+rVV10 without spin, by our plane-wave PAW DFT code. That relaxed the cell's atoms again at its volume, to 0.003 eV/Å, and found its force constants by perturbation theory, at 500 eV and Γ. They were interpolated to 4×4×4 wavevectors, with the long-ranged forces of the Born charges. A mode's diffusivity sums its couplings to the others by the heat flux, and we gave that sum's delta function a Gaussian's standard deviation of 1.2 meV, which is four spacings of the lower half of the modes. The modes have Bose–Einstein statistics, and the structure is frozen at every temperature. Anharmonicity, the long free paths of sound waves, any electrons' heat and a film's interfaces are left out.", "known_error": "It usually reads low, and it failed its check on films. For about 55 bulk oxide glasses at room temperature, it gave a median 0.8 of the measured value, and 0.65 to 1.1 for eight in ten. About a quarter of those were measured as diffusivities, which we multiplied by our own heat capacities. For 19 oxide and nitride films the median was 0.8 too, but that range was 0.5 to 1.6, and it predicted the changes between one laboratory's films no better than assuming none. In–Zn and In–Ga–Zn oxides read 0.45 to 0.75, and no oxide of Hf or Zr could be checked. Other temperatures are nearly unchecked, and the cold values can be much lower still, as Si₃N₄'s was at 100 K.", "at_300_k_w_per_m_k": 0.838, "along_x_y_and_z_at_300_k_w_per_m_k": [0.803, 0.863, 0.847], "by_temperature_w_per_m_k": {"100 K": 0.437, "150 K": 0.582, "200 K": 0.694, "250 K": 0.777, "300 K": 0.838, "400 K": 0.914, "500 K": 0.957, "600 K": 0.982}}, "dielectric_response": {"method": "Perturbation theory in r²SCAN+rVV10 by our DFT code, on a shifted 2×2×2 mesh, with the ions' part from the harmonic modes at Γ. One soft mode can dominate that part in a cell.", "known_error": "These weren't themselves checked against measurements. In 356 oxide cells both constants were a median 2% above those of a method in VASP, whose static constant erred by about 25% against measured oxides. That one was 1.6 to 1.8 times too high for five of nine films with much La or Zr, and only 0.4 to 0.6 of the four highest measured constants, those of Nb₂O₅, SrTa₂O₆, LaLuO₃ and a bismuth borate.", "electronic_dielectric_constant": 6.0, "static_dielectric_constant": 26.1, "mean_born_charges_e": {"Hf": 4.89, "N": -3.34, "O": -2.74, "Zr": 4.98}}, "notes_on_the_results": {"remarks": ["3 of the 6 melts showed Bragg peaks at first, and ended amorphous only when cooled again, faster."]}, "run_times": ["r²SCAN+rVV10 relaxation, perturbation theory with a field and Allen–Feldman sums in our DFT code (97 atoms): 828 s on 16 vCPUs (AMD EPYC)."]}